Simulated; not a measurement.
{"formula": "FeCo", "space_group": "Pm-3m", "property": "dilute substitutional solute", "of": {"solute": "Rh"}, "method": {"name": "r²SCAN supercell, relaxed in a fixed cell and corrected for its strain", "program": "dft", "known_error": "In pure non-magnetic metals, plain r²SCAN missed 22 measured heats of solution by 0.13 eV on average and up to 0.5, 32 changes of volume by 0.6 Å³ and up to 3.8, with transition metals' the worst, and 18 bindings with a vacancy by 0.07 eV and up to 0.2, and all three heats at saturation were 0.3 to 0.7 eV too high; no compound was checked; no magnet was checked in this functional."}, "notes": ["Those differ slightly, which adds to the error of any difference between the runs, and can by itself fail a check.", "One atom of Rh took the place of one of Co or Fe in a ferromagnetic supercell of 64 atoms that repeats every 9.8 Å, and the atoms were relaxed in the fixed cell. Each of two unlike sites was calculated.", "No site between the atoms was calculated. Each relaxation kept its starting symmetry, so a lower form with less would have been missed. Zero-point motion and the entropy of vibrations are left out.", "The remaining notes are on the crystal's structure and ground state.", "r²SCAN can give a metal moments that are too large, or that the real one lacks, and can choose the wrong order."], "structure": {"cell": {"a": 2.838}, "sites": [["Fe", "1a", 0, 0, 0], ["Co", "1b", 0.5, 0.5, 0.5]], "relaxed_in": "r²SCAN", "starting_structure": "a measured one from the Crystallography Open Database"}, "values": {"replaces": "Co", "heat_of_solution_from_its_element_eV": -0.14, "chemical_potential_of_the_replaced_atom_for_that_heat_from_its_element_eV": -0.33, "heat_of_solution_at_saturation_eV": 0.22, "change_of_volume_Å3_per_solute_atom": 4.8, "solute_moment_μB": 1.0}, "ground_state": {"method": "r²SCAN", "program": "dft", "energy_above_hull_meV_per_atom": 0, "magnetic_order": "ferromagnetic"}, "notes_on_the_results": {"notes": ["Its heat of solution on Co is −0.14 eV, counted from fcc Rh (space group Fm-3m), so dissolving it gives off heat. That is for the growth of the host that favours the solute most, with a chemical potential, counted from the element at 0 K, of −0.33 eV for Co, in equilibrium with solid Fe₉Co₇ from the Materials Project. It would be 0.26 eV on Fe, in the growth that favours each. At saturation the heat on Co is 0.22 eV, with chemical potentials, counted from the elements at 0 K, of −0.36 eV for Rh and −0.33 eV for Co, in equilibrium with solid FeRh from the Materials Project. The higher that is, the less dissolves.", "Relaxing moves the nearest atoms: 8 Fe by 0.05 Å outwards on average; 6 Co by under 0.01 Å on average. By the cell's stress and the host's bulk modulus, each atom of Rh would swell the crystal by 4.8 Å³, or 42% of a mean atom's volume. For the fixed cell's strain, 0.01 eV has been taken off its energy there. The Rh has a moment of 1.01 μB, along the host's. It changes the crystal's net moment by −0.53 μB."]}, "run_times": {"this_property": ["Choice of a supercell: 4 s on 16 vCPUs (AMD EPYC).", "r²SCAN single point, 3 runs (2 atoms, 6,912 k-points, spin-polarised): 5 to 9 s each on 4 vCPUs (AMD EPYC), summing to 22 s.", "r²SCAN single point, 4 runs (64 atoms, spin-polarised): from 31 s (3×3×3 k-mesh) to 2.0 min (6×6×6 k-mesh) on 16 vCPUs (AMD EPYC), summing to 4.7 min.", "r²SCAN relaxation in a fixed cell, 4 runs (64 atoms, 3×3×3 k-mesh, spin-polarised): from 36 s (3 steps) to 63 s (5 steps) on 16 vCPUs (AMD EPYC), summing to 3.0 min.", "r²SCAN single point, 2 runs (64 atoms, 3×3×3 k-mesh, spin-polarised): 66 to 93 s each on 16 vCPUs (AMD EPYC).", "Together these used 2.8 vCPU-hours.", "Its runs, timed or not, include those on the perfect crystal, but not any shared ones behind its elements' energies and its competing phases."]}}